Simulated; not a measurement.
{"formula": "Ba4Pa3VO12", "space_group": "Im-3m", "property": "orbital make-up of the electronic states", "method": {"name": "r²SCAN, with Löwdin's projections of the states", "program": "our DFT code", "known_error": "In our tests on 61 crystals, our DFT code and VASP agreed within 0.05 eV on a centre and 1 point on a share nine times in ten, but another choice of orbitals often changes a share by 10 to 60% of itself, and typically moves a centre by 0.1 eV, or by 0.3 for an early metal's d and 0.7 for a metal's p."}, "notes": ["Our DFT code projects the states on free atoms' orbitals, made orthogonal by Löwdin's method, and our own script averages over energy, so counts and shares are approximate.", "A shell's centre is the mean energy of the middle 80% of its filled states, over all its element's atoms, and its marks are the means around their 10% and 90% points. Its count includes its share of the bonds, so a formally empty shell has one too.", "What a shell has below the lowest energy that is counted, as in the 2s bands of N, O and F, is left out, so its count can be short.", "Energies are from the Fermi level, and states are counted down to −12 eV, or −17 for Ba 5p. A shell may have gaps between its marks, so its centre is a mean and needn't be a level. Weight in a distant band can pull a mark far out, and the centre too.", "In reality the 5f states of Pa are much changed by spin–orbit coupling and by correlation, which are left out, so their figures are only a rough guide.", "Densities of states are of both spins, and are converged to about 5%, except beside narrow peaks and in dips. Those at the Fermi level are averaged over about 0.1 eV, so beside a steep edge they take in its tail.", "The rest of the states lies in shells that aren't named, such as most elements' outer s, or in no orbital, as between the atoms. Most metals' empty p shells aren't projected on, so their neighbours' counts and shares take in part of that weight.", "The empty d shell of Ba is projected on for the shares, and not for the counts.", "The d shells of Ba and Pa are wide enough to take in part of the neighbours' states, so their weight in the filled states and at the Fermi level can be too high.", "These states are calculated without spin–orbit coupling, which would split Ba 5p.", "The remaining notes are on the crystal's structure and ground state.", "Few compounds of Pa have been made, so a missing competing phase is likelier than usual.", "Without a U, r²SCAN can turn an insulating oxide or halide with moments into a metal.", "r²SCAN can give a metal moments that are too large, or that the real one lacks, and can choose the wrong order."], "caution": "The crystal's structure or ground state is in some doubt; see the notes after the results.", "values": {"filled_shells": {"Ba 5p": {"electrons_per_atom": 5.9, "centre_eV": -15.22, "lower_mark_eV": -15.4, "upper_mark_eV": -15.0}, "Pa 6d": {"electrons_per_atom": 1.6, "centre_eV": -6.63, "lower_mark_eV": -7.6, "upper_mark_eV": -5.0}, "Pa 5f": {"electrons_per_atom": 1.7, "centre_eV": -4.47, "lower_mark_eV": -6.5, "upper_mark_eV": 0.0}, "V 3d": {"electrons_per_atom": 3.4, "centre_eV": -1.47, "lower_mark_eV": -5.6, "upper_mark_eV": -0.6}, "O 2p": {"electrons_per_atom": 4.8, "centre_eV": -5.53, "lower_mark_eV": -7.0, "upper_mark_eV": -4.2}}, "states_at_the_fermi_level_per_eV_per_atom": 0.65, "mean_states_per_eV_per_atom_in_ranges_from_the_fermi_level": {"−1.5 to 0 eV": 0.13, "−0.3 to 0 eV": 0.17, "0 to 0.3 eV": 0.33, "0 to 1.5 eV": 0.83}, "shares_at_the_fermi_level_percent": {"Pa 5f": 95, "Ba 5d": 4, "the rest": 1}, "states_at_the_fermi_level_per_eV_per_atom_of_its_element": {"Ba 5d": 0.11, "Pa 6d": 0.002, "Pa 5f": 4.1, "V 3d": 0.038, "O 2p": 0.004}}, "structure": {"cell": {"a": 8.74}, "sites": [["Ba", "8c", 0.25, 0.25, 0.25], ["Pa", "6b", 0, 0.5, 0.5], ["V", "2a", 0, 0, 0], ["O", "12d", 0.25, 0, 0.5], ["O", "12e", 0.2525, 0, 0]], "relaxed_in": "r²SCAN", "starting_structure": "a calculated one from the Alexandria database"}, "ground_state": {"method": "r²SCAN", "program": "our DFT code", "energy_above_hull_meV_per_atom": 77, "magnetic_order": "ferromagnetic"}, "notes_on_the_results": {"notes": ["Within 1.5 eV of the Fermi level the density of states, per eV and atom and averaged over about 0.1 eV, is highest (1.83) at +0.90 eV. Unaveraged, it is under 0.002, as in a gap or a very light band, from about −3.73 to −0.78 eV.", "The remaining notes are on the crystal's structure and ground state.", "The V ions lie on a symmetry axis and, by a rough count from the net moment, may have their d level partly filled. Uniform strains that split it led to no clearly lower state, but no run started from a Jahn–Teller distortion that alternates from ion to ion. So r²SCAN could have missed a gap that needs such a distortion, or an order of the orbitals or charges.", "The ground state's Fermi level lies about 0.1 eV above a gap of about 0.5 eV, with 1 electron between them for every 20 atoms, and about 0.2 eV below a gap of about 0.4 eV, with 2 holes between them for every 20 atoms. r²SCAN puts the filled 5f levels of protactinium too high and the empty ones too low, which can close a gap, and then makes its magnetic order unreliable."]}, "run_times": {"this_property": ["Our DFT code, r²SCAN single point with density of states, 2 runs (20 atoms, 6×6×6 k-mesh, 11×11×11 k-mesh for the density of states, spin-polarised): 27 to 54 s each on 16 vCPUs.", "Of these, the runs added for the analysis of the shells (methods run: r²SCAN) used 14 vCPU-minutes.", "Of these, the runs added for the analysis of the Fermi level (methods run: r²SCAN) used 7.2 vCPU-minutes.", "A calculation may also rest on runs that weren't added for it."]}}